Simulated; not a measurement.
{"formula": "RbFeP2O7", "space_group": "P2_1/c", "property": "band gap", "method": {"name": "HSE06, without phonons or spin–orbit coupling", "program": "dft", "known_error": "In our tests on 44 magnetic insulators of 3d metals, HSE06 missed the measured gap, mostly an edge of absorption, by 0.7 eV on average, and was usually too wide."}, "notes": ["Excitations within a partly filled d shell can absorb light far below this gap.", "Coordinates of k are in the reciprocal axes of the conventional cell.", "The remaining notes are on the crystal's structure and ground state.", "r²SCAN+U can choose the wrong magnetic order, or give one to a crystal that really has none."], "values": {"band_gap_eV": 4.03, "gap_type": "indirect, but nearly direct", "valence_top_at": "zone-boundary point k = (0.5, 0, 0)", "conduction_bottom_at": "zone-boundary point k = (0, 0.5, 0.5)", "least_direct_gap_eV": 4.04, "least_direct_gap_at": "zone-boundary point k = (0.5, 0, 0)", "sizes_of_the_largest_moments_within_atomic_spheres_μB": {"Fe": 4.1}}, "structure": {"cell": {"a": 7.509, "b": 10.04, "c": 8.317, "beta": 105.71}, "sites": [["Rb", "4e", 0.185, 0.1862, 0.0498], ["Fe", "4e", 0.2373, 0.5996, 0.2595], ["P", "4e", 0.1326, 0.5952, 0.8318], ["P", "4e", 0.4347, 0.6333, 0.6871], ["O", "4e", 0.0036, 0.5039, 0.2731], ["O", "4e", 0.0859, 0.7347, 0.7607], ["O", "4e", 0.149, 0.5869, 0.0152], ["O", "4e", 0.3208, 0.6044, 0.5109], ["O", "4e", 0.3319, 0.5556, 0.8075], ["O", "4e", 0.371, 0.0761, 0.77], ["O", "4e", 0.444, 0.7201, 0.2369]], "relaxed_in": "r²SCAN+U (U = 2.5 eV on Fe)", "starting_structure": "a measured one from the Crystallography Open Database"}, "ground_state": {"method": "r²SCAN+U", "program": "dft", "energy_above_hull_meV_per_atom": 0, "band_gap_eV": 2.86, "magnetic_order": "antiferromagnetic"}, "run_times": {"this_property": ["HSE06 single point with band energies (44 atoms, 12 k-points, bands at 6 k-points, spin-polarised): 65 s on 32 vCPUs (AMD EPYC)."]}}